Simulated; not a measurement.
{"material": "amorphous La₀.₉Ga₀.₁O₁.₅ on GaN", "family": "amorphous insulators on GaN and silicon carbide", "design": {"channel": "GaN", "host": "La", "guest": "Ga", "share": 0.1, "nitrogen": 0}, "what": "one cell of amorphous La₀.₉Ga₀.₁O₁.₅", "formula": "Ga4La34O57", "method": "Quenched from the melt with the learned potential PET-MAD, which also gave the vibrations, and relaxed with its cell in r²SCAN (our DFT code). The gap with vibrations is from one snapshot, so its difference from the gap at rest is noisy. A gap is at Γ. It passes over one filled level for every 20 anions, and up to as many empty ones that are spread over fewer than ten atoms. The optical permittivity is from r²SCAN in VASP.", "check_against_measurements": {"summary": "Barriers for holes were compared with 18 photoemission values from three groups, mostly of simple oxides on GaN. A change of insulator within one group's values was 0.63 eV off, against 1.03 eV for predicting no change, but among the metal oxides alone it was hardly better than predicting no change. Barriers for electrons failed the same check (1.6 eV off, no better than no change), and oxynitrides, the interface's own dipole and the other properties are unchecked.", "properties": {"barrier for holes": {"bar": "missed, with an error in a change of 0.63 eV, where 0.5 was allowed and predicting no change gives 1.03", "least_change_taken_as_resolved": "0.65 eV"}}, "failed": {"barrier for electrons": "an error in a change of 1.63 eV, against a bar of 0.50 and 1.60 for predicting no change"}}, "known_limit": "Against 12 measured cases on GaN and SiC, ten of this method's conduction edges were within about 0.8 eV, as often high as low. MgO's was about 3 eV too low, and that of an oxide of Al and Ti 1.5 eV too high. So a change in the barrier for electrons between insulators was no better than predicting none.", "caveats": ["By our own rule, a cell is partly crystallised if its cations' strongest Bragg peak is over half a perfect crystal's. Glassy ones have 0.15 to 0.4 of it, and some lie between.", "The hybrid's gaps of these glasses can miss those of real films by about 2 eV either way. Silica's is 9.9 eV against a measured 8.9 (Afanas'ev and Stesmans, 2000), and MgO's barriers on GaN are 2.3 eV for holes and 0.1 for electrons, against a measured 1.2 and 2.8 (Supardan and colleagues, 2019)."], "quench_ps": 13.8, "partly_crystallised": false, "density_g_cm3": 5.812, "optical_permittivity_zz": 4.01, "gap_ev": {"r2scan": 3.518, "hse06": 4.471, "dielectric_dependent_pbe0": 5.203, "dielectric_dependent_pbe0_with_vibrations": 5.167}, "cations": {"Ga": {"anions_around": 4.0, "median_bond_angstrom": 1.857}, "La": {"anions_around": 6.265, "median_bond_angstrom": 2.443}}, "largest_force_left_ev_angstrom": 0.051, "structure_from_learned_potential": {"lattice_angstrom": [[11.911, 0.0, 0.0], [0.0, 11.911, 0.0], [0.0, 0.0, 11.911]], "sites_fractional": [["O", 0.4791, 0.322, 0.0783], ["La", 0.3367, 0.4551, 0.0071], ["O", 0.7928, 0.8159, 0.1991], ["O", 0.1217, 0.0135, 0.4576], ["La", 0.5843, 0.4593, 0.4399], ["O", 0.0693, 0.2719, 0.6202], ["O", 0.1939, 0.2891, 0.1825], ["O", 0.3498, 0.2958, 0.6041], ["O", 0.2435, 0.0424, 0.221], ["O", 0.6142, 0.3029, 0.5623], ["O", 0.7283, 0.4222, 0.3126], ["O", 0.4432, 0.8547, 0.8936], ["O", 0.6589, 0.9904, 0.9718], ["La", 0.0884, 0.1384, 0.309], ["La", 0.2833, 0.9283, 0.0534], ["La", 0.5991, 0.9478, 0.252], ["O", 0.9503, 0.1806, 0.1606], ["La", 0.6106, 0.1796, 0.9993], ["O", 0.993, 0.1768, 0.8515], ["O", 0.7134, 0.0891, 0.1848], ["La", 0.0833, 0.6753, 0.8728], ["La", 0.8882, 0.2069, 0.702], ["La", 0.8432, 0.4129, 0.9504], ["La", 0.1008, 0.2206, 0.0127], ["O", 0.4677, 0.061, 0.3298], ["La", 0.0579, 0.9802, 0.8427], ["O", 0.2638, 0.0714, 0.8173], ["O", 0.3982, 0.0964, 0.0328], ["O", 0.9087, 0.7669, 0.419], ["O", 0.0295, 0.7068, 0.0664], ["La", 0.8312, 0.7128, 0.02], ["Ga", 0.9944, 0.3397, 0.4979], ["O", 0.0892, 0.4066, 0.3922], ["La", 0.6097, 0.4628, 0.1364], ["O", 0.7463, 0.2668, 0.828], ["O", 0.4906, 0.8486, 0.1244], ["La", 0.3275, 0.6806, 0.5266], ["La", 0.3023, 0.9435, 0.379], ["O", 0.422, 0.4712, 0.8025], ["O", 0.2659, 0.2906, 0.908], ["O", 0.4981, 0.1922, 0.834], ["O", 0.9167, 0.4564, 0.5692], ["La", 0.0104, 0.8826, 0.5571], ["La", 0.7974, 0.2465, 0.2656], ["O", 0.4053, 0.5508, 0.4178], ["O", 0.457, 0.74, 0.6612], ["La", 0.7919, 0.6147, 0.3092], ["La", 0.4779, 0.1724, 0.4981], ["La", 0.6089, 0.7824, 0.5251], ["O", 0.7234, 0.781, 0.6809], ["O", 0.897, 0.0122, 0.6955], ["La", 0.7496, 0.9222, 0.802], ["O", 0.7853, 0.5459, 0.0991], ["Ga", 0.8412, 0.8785, 0.3364], ["La", 0.5205, 0.6456, 0.838], ["O", 0.9599, 0.9594, 0.2759], ["La", 0.2442, 0.4077, 0.7336], ["O", 0.2613, 0.809, 0.211], ["La", 0.2853, 0.3871, 0.4275], ["La", 0.3356, 0.8994, 0.7424], ["O", 0.5957, 0.6066, 0.2715], ["O", 0.1966, 0.8373, 0.8861], ["La", 0.0904, 0.468, 0.1905], ["O", 0.2044, 0.5361, 0.8764], ["La", 0.0447, 0.5962, 0.493], ["La", 0.0738, 0.7766, 0.2428], ["Ga", 0.359, 0.1649, 0.8947], ["La", 0.4141, 0.6752, 0.2254], ["La", 0.816, 0.6043, 0.6828], ["O", 0.8952, 0.5916, 0.8697], ["O", 0.6631, 0.7654, 0.9245], ["O", 0.4668, 0.3165, 0.3573], ["O", 0.701, 0.616, 0.4984], ["La", 0.8854, 0.0072, 0.0966], ["O", 0.2162, 0.5244, 0.5727], ["O", 0.3732, 0.0132, 0.5704], ["La", 0.3715, 0.2001, 0.2096], ["O", 0.0836, 0.0173, 0.034], ["O", 0.6665, 0.5221, 0.7853], ["O", 0.7305, 0.3128, 0.0805], ["O", 0.1637, 0.7605, 0.4455], ["Ga", 0.5622, 0.8679, 0.9886], ["O", 0.9956, 0.6017, 0.2953], ["O", 0.7118, 0.9167, 0.412], ["O", 0.269, 0.5378, 0.1798], ["O", 0.4807, 0.5841, 0.0332], ["La", 0.573, 0.3504, 0.7449], ["O", 0.0141, 0.394, 0.0269], ["O", 0.9239, 0.2263, 0.4214], ["La", 0.2073, 0.1249, 0.6013], ["O", 0.2666, 0.189, 0.4136], ["O", 0.1508, 0.9369, 0.6725], ["O", 0.0001, 0.7036, 0.6609], ["O", 0.8928, 0.8894, 0.9216], ["O", 0.4462, 0.7994, 0.3962]]}, "structure_after_r2scan": {"lattice_angstrom": [[11.921, 0.035, 0.109], [0.035, 12.098, 0.153], [0.109, 0.153, 11.718]], "sites_fractional": [["O", 0.4826, 0.3241, 0.0665], ["La", 0.3369, 0.4539, 0.0087], ["O", 0.8032, 0.8103, 0.2031], ["O", 0.1282, 0.0232, 0.4598], ["La", 0.5797, 0.4597, 0.4415], ["O", 0.0624, 0.272, 0.6193], ["O", 0.1975, 0.2988, 0.17], ["O", 0.3464, 0.2999, 0.5972], ["O", 0.2421, 0.0495, 0.2194], ["O", 0.6104, 0.3016, 0.5604], ["O", 0.7289, 0.4213, 0.3168], ["O", 0.4484, 0.8598, 0.8931], ["O", 0.6603, 0.9887, 0.9717], ["La", 0.0897, 0.1498, 0.3133], ["La", 0.2867, 0.934, 0.0502], ["La", 0.6007, 0.9515, 0.2508], ["O", 0.9533, 0.1794, 0.1651], ["La", 0.6169, 0.1798, 0.9938], ["O", 0.9894, 0.1646, 0.8538], ["O", 0.7186, 0.0896, 0.1847], ["La", 0.087, 0.6736, 0.8698], ["La", 0.8868, 0.1974, 0.7022], ["La", 0.8378, 0.4157, 0.9455], ["La", 0.1007, 0.2206, 0.0094], ["O", 0.4693, 0.0654, 0.3249], ["La", 0.0592, 0.9754, 0.8449], ["O", 0.263, 0.0704, 0.8239], ["O", 0.4037, 0.0982, 0.0303], ["O", 0.8984, 0.7579, 0.4358], ["O", 0.0362, 0.6862, 0.068], ["La", 0.8347, 0.7079, 0.0243], ["Ga", 0.9885, 0.3436, 0.4968], ["O", 0.0825, 0.4037, 0.3828], ["La", 0.6075, 0.4593, 0.1403], ["O", 0.743, 0.2623, 0.8313], ["O", 0.491, 0.8512, 0.1296], ["La", 0.3213, 0.6822, 0.5269], ["La", 0.3035, 0.9482, 0.377], ["O", 0.4287, 0.4765, 0.7952], ["O", 0.27, 0.29, 0.9028], ["O", 0.5003, 0.1918, 0.825], ["O", 0.9135, 0.4608, 0.5669], ["La", 0.0171, 0.8832, 0.5519], ["La", 0.7968, 0.2466, 0.2673], ["O", 0.4041, 0.5568, 0.4172], ["O", 0.4462, 0.7385, 0.6642], ["La", 0.7906, 0.609, 0.3136], ["La", 0.4728, 0.1808, 0.4926], ["La", 0.603, 0.7763, 0.526], ["O", 0.7032, 0.7694, 0.6951], ["O", 0.8982, 0.0043, 0.6931], ["La", 0.7525, 0.9139, 0.8047], ["O", 0.7866, 0.54, 0.1013], ["Ga", 0.8396, 0.869, 0.3449], ["La", 0.5309, 0.6467, 0.8382], ["O", 0.9604, 0.9526, 0.2912], ["La", 0.2529, 0.4118, 0.7302], ["O", 0.261, 0.8118, 0.2082], ["La", 0.2813, 0.3984, 0.4085], ["La", 0.3383, 0.901, 0.7421], ["O", 0.5965, 0.6074, 0.2716], ["O", 0.1998, 0.8357, 0.8907], ["La", 0.0833, 0.479, 0.1756], ["O", 0.2054, 0.5327, 0.8776], ["La", 0.0416, 0.5975, 0.4926], ["La", 0.075, 0.7772, 0.2375], ["Ga", 0.3624, 0.1655, 0.8903], ["La", 0.4142, 0.6755, 0.2248], ["La", 0.817, 0.6073, 0.683], ["O", 0.8982, 0.5962, 0.87], ["O", 0.6638, 0.7627, 0.9374], ["O", 0.4688, 0.3269, 0.3428], ["O", 0.6921, 0.6102, 0.5069], ["La", 0.8909, 0.0063, 0.104], ["O", 0.2117, 0.524, 0.5648], ["O", 0.373, 0.022, 0.5706], ["La", 0.3717, 0.2031, 0.2027], ["O", 0.0828, 0.0127, 0.0389], ["O", 0.678, 0.5146, 0.8004], ["O", 0.7279, 0.3128, 0.0815], ["O", 0.1586, 0.765, 0.4418], ["Ga", 0.5634, 0.8684, 0.9911], ["O", 0.9943, 0.6056, 0.2951], ["O", 0.7068, 0.9108, 0.4138], ["O", 0.2687, 0.5345, 0.1913], ["O", 0.4782, 0.5827, 0.034], ["La", 0.5769, 0.3516, 0.7452], ["O", 0.0106, 0.3889, 0.0189], ["O", 0.9191, 0.2288, 0.4269], ["La", 0.2074, 0.1307, 0.6037], ["O", 0.2689, 0.2, 0.4075], ["O", 0.1546, 0.9335, 0.6718], ["O", 0.0028, 0.7042, 0.6626], ["O", 0.8954, 0.8836, 0.9272], ["O", 0.4426, 0.8008, 0.3994]]}, "run_times": ["r²SCAN and HSE06 on the channel's crystal in our DFT code (4 atoms): 11 s on 16 vCPUs (Intel Xeon).", "melt, quench and vibrations of the glass with PET-MAD, 6 runs (95 atoms): 1,772 to 2,278 s each on 4 vCPUs (AMD EPYC, Intel Xeon).", "r²SCAN relaxation of the glass in our DFT code, 6 runs (95 atoms): 140 to 1,035 s each on 16 vCPUs (AMD EPYC).", "levels of the glass in our DFT code, once with HSE06 and twice with dielectric-dependent PBE0, 6 runs (95 atoms): 300 to 562 s each on 16 vCPUs (AMD EPYC, Intel Xeon).", "melt and quench of the insulator on the channel with PET-MAD, 10 runs (277 atoms): 1,305 to 1,828 s each on 16 vCPUs (AMD EPYC).", "r²SCAN relaxation of the stack in our DFT code, 10 runs (367 atoms): 391 to 1,354 s each on 16 vCPUs (AMD EPYC, Intel Xeon)."]}